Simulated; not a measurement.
{"subject": "A step of wet etching: the Ge–N bond of Ge(OH)₃–NHGeH₃, attacked in water by F⁻, with 3 further water molecules", "context": "The cluster is a free molecule that stands for one site of germanium oxynitride, with no lattice to hold it. The etchant is met in ammonium fluoride and buffered HF. Clusters and etchants are crossed systematically, so this needn't be a workable etch, and one step's rate isn't a film's etch rate.", "cluster_smiles": "[OH][Ge:1]([OH])([OH])[NH:2][GeH3]", "etchant_smiles": "[F-:3]", "numbered_atoms": "1 is the centre, 2 leaves it, and 3 or an atom like it attacks. Protons on N, O, S and halogens are free to move, so the names are of the starting forms.", "total_charge": -1, "method": {"search": "A learned potential (OrbMol-v2), with a correction for the solvent that we fitted to DFT, searched at random for the complexes, intermediates and saddles, with protons passing directly or by way of the other molecules. It kept only paths on which the named etchant breaks the named bond, though a water may bind the centre too, and which leave the cluster's other bonds whole. So an attack by another of the molecules, on another bond or on a capping group may be faster. Most of that search ran on a quicker network that we taught to copy the potential, which then refined the lowest. All structures are closed shells, so no path by way of radicals, or of the solid's own electrons and holes, was searched.", "structures_and_vibrations": "B3LYP-D4 in PySCF, in a C-PCM continuum of water with SMD's radii (but at least 2 Å for metals), then converged the lowest candidates, followed each saddle downhill to both its ends by relaxations in short steps, and gave the vibrations, by differences of its forces. Its basis is def2-SVP on H to F, and def2-TZVP on heavier atoms without the main groups' f functions, with diffuse functions on N, chalcogens and halogens. Every structure, vibration and energy here is from DFT or beyond. ", "energies": "Final energies are single points by PySCF, in the def2-TZVPD basis with density fitting, in SMD's continuum of water at 25 °C, with SMD18's radii for Br and I and at least 2 Å for each metal. Elements past Kr have def2's scalar-relativistic core potentials, and there is no other relativity, no spin–orbit coupling and no counterpoise correction. The second continuum is C-PCM, with 1.2 times the van der Waals radii (1.32 Å for H, and at least 2.4 Å for metals) and no surface tensions. The values in a vacuum are on the same structures. There most ions with two or more negative charges don't bind their last electrons, which only the basis holds in. CCSD(T) is a composite estimate of its basis limit in a vacuum, with ωB97M-V's solvation energy added: Hartree–Fock in quadruple zeta, MP2's correlation extrapolated from triple and quadruple zeta (both by PySCF), and Psi4's DLPNO-CCSD(T) less its local MP2 in triple zeta, with its normal cut-offs, but for a tight one on pairs and looser ones on triples. The bases are jun-cc-pV(n+d)Z for H, B to F and Al to Cl, cc-pwCVnZ for the d block, and aug-cc-pwCVnZ less its highest diffuse shell for the heavier p block, with core potentials from Cu on. The d block's outer cores and the heavier p block's d shells are correlated, and other cores are frozen. On 14 small reactions of ours, the local approximation was 0.014 eV (0.6% of their mean size) from canonical CCSD(T) on average, and at most 0.04 eV (3%), and bound every complex a little too weakly.", "charges_and_bond_orders": "Charges, Wiberg's bond orders (both in intrinsic atomic orbitals) and frontier levels are ωB97M-V's in SMD. Atoms are numbered by their lines in that point's own structure, and angles are in degrees.", "free_energies": "A free energy adds to each method's energy the zero-point and thermal terms of a rigid rotor and harmonic oscillator, with Grimme's free-rotor entropy for soft modes, at 1 mol/L. Each state is the lowest arrangement that was found for it, with no symmetry number or entropy of conformers, so values are for one bond. Changes of conformer and of hydrogen bonds, the moves of protons away from an intermediate's centre or within the reactants' and products' complexes, and a metal's uptake of water are all taken to be fast.", "barriers_and_rates": "The barrier is the largest rise in free energy along the path, from the separate reactants, their complex, or any intermediate that is reached before that rise's top. B3LYP-D4, with estimated thermal terms, judges which minima off the path are so reached. But where such a minimum seemed deep enough to raise the barrier, and its way in lay within about 30 kJ/mol of that top, ωB97M-V at 25 °C settles it for all methods. Every method's barrier is along the path that is lowest by ωB97M-V, which needn't be its own lowest. Rates are Eyring's, with no tunnelling or recrossing. The continuum is that of pure water at 25 °C at every temperature, which is a rough stand-in for a hot or concentrated bath, and its own entropy is counted in the energy. Bringing molecules together costs a gas's entropy here, so a barrier from the separate reactants probably grows too fast with temperature, by roughly 15 kJ/mol in 100 K, and these rates give no reliable activation energy."}, "known_errors": "These calculations missed their check against measurements, in every method. On 31 measured rates of molecules in water, ωB97M-V's barriers are 13 kJ/mol (17%) off on average, which is over a hundredfold in rate. It orders 49 of 53 clearly different pairs of molecules' rates rightly, but its differences are about as far off as the measured ones are large. Against 19 etch rates of Si, Ge and their compounds, each taken as one site's barrier, it's 27 kJ/mol (30%) off, and orders only 16 of 21 clear pairs rightly, so it doesn't predict selectivities. Its 22 activation energies are 30 kJ/mol (51%) too low on average. No molecule tested an oxidation, fluoride's attack on Si, or any bond of Si or Ge but Si–O, and nothing tested HfO₂, ZrO₂, a low-k film or any III–V compound but AlN. In our own tests, three new searches in place of the one, with an earlier and less thorough way of following them up, moved 102 barriers by 4 kJ/mol (6%) on average, 13 of them by over 10, and by at most 26. Converging and vibrating the structures again in a triple-zeta basis on every atom moved 21 smaller cases' barriers by 1.2 kJ/mol (1.4%) on average, and by at most 4. The forces leave out the grid's response. Adding it, on a finer grid, moved 34 structures' free energies by 0.3 kJ/mol on average (0.4% of a typical barrier), and by at most 3.", "separate_reactants": {"about": "The zero of every level is the cluster alone at 1 mol/L, and the etchant together with its waters at 1 mol/L, each in the continuum.", "cluster": {"centre": "Ge2", "centre's_charge": 1.73, "centre's_neighbours": [{"atoms": "Ge2–N5", "group": "NH(Ge), which leaves", "length_ang": 1.799, "bond_order": 0.89, "charge": -1.09, "hydrogen_bonds_accepted": 0}, {"atoms": "Ge2–O1", "group": "OH", "length_ang": 1.791, "bond_order": 0.75, "charge": -0.88, "hydrogen_bonds_accepted": 0, "angle_from_the_leaving_atom": 118}, {"atoms": "Ge2–O3", "group": "OH", "length_ang": 1.788, "bond_order": 0.75, "charge": -0.88, "hydrogen_bonds_accepted": 0, "angle_from_the_leaving_atom": 105}, {"atoms": "Ge2–O4", "group": "OH", "length_ang": 1.788, "bond_order": 0.75, "charge": -0.88, "hydrogen_bonds_accepted": 0, "angle_from_the_leaving_atom": 115}], "highest_filled_eV": -9.652, "lowest_empty_eV": 0.614}, "etchant_with_its_waters": {"molecules": "F⁻ + 3 H₂O", "highest_filled_eV": -11.043, "imaginary_modes_counted_as_real_per_cm": ["44i"]}}, "mechanism": "associative: the centre takes a new group, and the bond breaks afterwards", "lowest_path_found": [{"point": "the reactants' complex", "molecules": "Ge₂H₇NO₃ + F⁻ + 3 H₂O", "free_energy_at_25_C_kJ_per_mol": {"ωB97M-V": 23.4, "PBE0-D3(BJ)": 16.3, "r²SCAN-D4": 10.8, "LC-ωPBE-D3(BJ)": 27.8, "ωB97M-V in C-PCM": 18.9}, "energy_without_thermal_terms_by_ωB97M-V_kJ_per_mol": -61.3, "centre": "Ge2", "centre's_charge": 1.71, "centre's_neighbours": [{"atoms": "Ge2–N5", "group": "NH(Ge), which leaves", "length_ang": 1.832, "bond_order": 0.81, "charge": -1.07, "hydrogen_bonds_accepted": 1}, {"atoms": "Ge2–O1", "group": "OH", "length_ang": 1.794, "bond_order": 0.75, "charge": -0.88, "hydrogen_bonds_accepted": 0, "angle_from_the_leaving_atom": 116}, {"atoms": "Ge2–O3", "group": "OH", "length_ang": 1.774, "bond_order": 0.8, "charge": -0.92, "hydrogen_bonds_accepted": 0, "angle_from_the_leaving_atom": 111}, {"atoms": "Ge2–O4", "group": "OH", "length_ang": 1.775, "bond_order": 0.78, "charge": -0.91, "hydrogen_bonds_accepted": 0, "angle_from_the_leaving_atom": 110}]}, {"point": "saddle 1", "what": "Between the two ends of its descents, Ge2–F7 forms.", "unstable_mode_per_cm": "66i", "that_mode_mostly_changes": ["Ge2–F7"], "free_energy_at_25_C_kJ_per_mol": {"ωB97M-V": 31.1, "PBE0-D3(BJ)": 34.7, "r²SCAN-D4": 24.4, "LC-ωPBE-D3(BJ)": 39.6, "ωB97M-V in C-PCM": 27.9}, "energy_without_thermal_terms_by_ωB97M-V_kJ_per_mol": -51.9, "centre": "Ge2", "centre's_charge": 1.7, "centre's_neighbours": [{"atoms": "Ge2–N5", "group": "NH(Ge), which leaves", "length_ang": 1.832, "bond_order": 0.81, "charge": -1.06, "hydrogen_bonds_accepted": 1}, {"atoms": "Ge2–O1", "group": "OH", "length_ang": 1.805, "bond_order": 0.72, "charge": -0.9, "hydrogen_bonds_accepted": 0, "angle_from_the_leaving_atom": 106}, {"atoms": "Ge2–O3", "group": "OH", "length_ang": 1.789, "bond_order": 0.75, "charge": -0.89, "hydrogen_bonds_accepted": 0, "angle_from_the_leaving_atom": 117}, {"atoms": "Ge2–O4", "group": "OH", "length_ang": 1.788, "bond_order": 0.76, "charge": -0.9, "hydrogen_bonds_accepted": 0, "angle_from_the_leaving_atom": 117}, {"atoms": "Ge2–F7", "group": "F", "length_ang": 2.587, "bond_order": 0.11, "charge": -0.67, "hydrogen_bonds_accepted": 2, "angle_from_the_leaving_atom": 79}]}, {"point": "intermediate 1", "what": "an adduct", "molecules": "Ge₂H₇NO₃F⁻ + 3 H₂O", "free_energy_at_25_C_kJ_per_mol": {"ωB97M-V": 15.6, "PBE0-D3(BJ)": 22.1, "r²SCAN-D4": 8.3, "LC-ωPBE-D3(BJ)": 27.1, "ωB97M-V in C-PCM": 10.5}, "energy_without_thermal_terms_by_ωB97M-V_kJ_per_mol": -71.6, "centre": "Ge2", "centre's_charge": 1.69, "centre's_neighbours": [{"atoms": "Ge2–N5", "group": "NH(Ge), which leaves", "length_ang": 1.846, "bond_order": 0.78, "charge": -1.05, "hydrogen_bonds_accepted": 1}, {"atoms": "Ge2–O1", "group": "OH", "length_ang": 1.857, "bond_order": 0.63, "charge": -0.94, "hydrogen_bonds_accepted": 0, "angle_from_the_leaving_atom": 93}, {"atoms": "Ge2–O3", "group": "OH", "length_ang": 1.817, "bond_order": 0.71, "charge": -0.9, "hydrogen_bonds_accepted": 0, "angle_from_the_leaving_atom": 123}, {"atoms": "Ge2–O4", "group": "OH", "length_ang": 1.829, "bond_order": 0.67, "charge": -0.85, "hydrogen_bonds_accepted": 1, "angle_from_the_leaving_atom": 121}, {"atoms": "Ge2–F7", "group": "F", "length_ang": 1.967, "bond_order": 0.38, "charge": -0.64, "hydrogen_bonds_accepted": 1, "angle_from_the_leaving_atom": 87}]}, {"point": "saddle 2", "what": "Between the two ends of its descents, H23 moves from O9 to N5.", "unstable_mode_per_cm": "1053i", "that_mode_mostly_changes": ["O9–H23", "N5–H23"], "free_energy_at_25_C_kJ_per_mol": {"ωB97M-V": 48.6, "PBE0-D3(BJ)": 44.8, "r²SCAN-D4": 27.9, "LC-ωPBE-D3(BJ)": 54.8, "ωB97M-V in C-PCM": 39.6}, "energy_without_thermal_terms_by_ωB97M-V_kJ_per_mol": -29.9, "centre": "Ge2", "centre's_charge": 1.71, "centre's_neighbours": [{"atoms": "Ge2–N5", "group": "NH₂(Ge), which leaves", "length_ang": 1.958, "bond_order": 0.59, "charge": -0.96, "hydrogen_bonds_accepted": 0}, {"atoms": "Ge2–O1", "group": "OH", "length_ang": 1.8, "bond_order": 0.74, "charge": -0.91, "hydrogen_bonds_accepted": 0, "angle_from_the_leaving_atom": 98}, {"atoms": "Ge2–O3", "group": "OH", "length_ang": 1.82, "bond_order": 0.7, "charge": -0.9, "hydrogen_bonds_accepted": 0, "angle_from_the_leaving_atom": 92}, {"atoms": "Ge2–O4", "group": "OH", "length_ang": 1.827, "bond_order": 0.67, "charge": -0.86, "hydrogen_bonds_accepted": 1, "angle_from_the_leaving_atom": 89}, {"atoms": "Ge2–F7", "group": "F", "length_ang": 1.904, "bond_order": 0.45, "charge": -0.67, "hydrogen_bonds_accepted": 0, "angle_from_the_leaving_atom": 175}], "other_changing_bonds": [{"atoms": "N5–H23", "length_ang": 1.28, "bond_order": 0.45}, {"atoms": "O9–H23", "length_ang": 1.238, "bond_order": 0.41}]}, {"point": "intermediate 2", "what": "an adduct", "molecules": "Ge₂H₈NO₃F + OH⁻ + 2 H₂O", "free_energy_at_25_C_kJ_per_mol": {"ωB97M-V": 43.6, "PBE0-D3(BJ)": 42.9, "r²SCAN-D4": 27.6, "LC-ωPBE-D3(BJ)": 50.4, "ωB97M-V in C-PCM": 41.0}, "energy_without_thermal_terms_by_ωB97M-V_kJ_per_mol": -43.9, "centre": "Ge2", "centre's_charge": 1.73, "centre's_neighbours": [{"atoms": "Ge2–N5", "group": "NH₂(Ge), which leaves", "length_ang": 2.016, "bond_order": 0.51, "charge": -0.88, "hydrogen_bonds_accepted": 0}, {"atoms": "Ge2–O1", "group": "OH", "length_ang": 1.81, "bond_order": 0.71, "charge": -0.89, "hydrogen_bonds_accepted": 0, "angle_from_the_leaving_atom": 88}, {"atoms": "Ge2–O3", "group": "OH", "length_ang": 1.816, "bond_order": 0.69, "charge": -0.86, "hydrogen_bonds_accepted": 1, "angle_from_the_leaving_atom": 88}, {"atoms": "Ge2–O4", "group": "OH", "length_ang": 1.787, "bond_order": 0.76, "charge": -0.91, "hydrogen_bonds_accepted": 0, "angle_from_the_leaving_atom": 96}, {"atoms": "Ge2–F7", "group": "F", "length_ang": 1.876, "bond_order": 0.48, "charge": -0.66, "hydrogen_bonds_accepted": 0, "angle_from_the_leaving_atom": 175}]}, {"point": "saddle 3", "what": "Between the two ends of its descents, H12 moves from O3 to O10.", "unstable_mode_per_cm": "840i", "that_mode_mostly_changes": ["O10–H12", "O3–H12"], "free_energy_at_25_C_kJ_per_mol": {"ωB97M-V": 42.4, "PBE0-D3(BJ)": 41.0, "r²SCAN-D4": 24.2, "LC-ωPBE-D3(BJ)": 49.4, "ωB97M-V in C-PCM": 40.9}, "energy_without_thermal_terms_by_ωB97M-V_kJ_per_mol": -33.7, "note": "By ωB97M-V, with the thermal terms, it lies under a neighbouring minimum, and so is no barrier from that side.", "centre": "Ge2", "centre's_charge": 1.7, "centre's_neighbours": [{"atoms": "Ge2–N5", "group": "NH₂(Ge), which leaves", "length_ang": 2.063, "bond_order": 0.45, "charge": -0.87, "hydrogen_bonds_accepted": 0}, {"atoms": "Ge2–O1", "group": "OH", "length_ang": 1.825, "bond_order": 0.66, "charge": -0.86, "hydrogen_bonds_accepted": 1, "angle_from_the_leaving_atom": 87}, {"atoms": "Ge2–O3", "group": "OH", "length_ang": 1.751, "bond_order": 0.89, "charge": -1.01, "hydrogen_bonds_accepted": 0, "angle_from_the_leaving_atom": 95}, {"atoms": "Ge2–O4", "group": "OH", "length_ang": 1.816, "bond_order": 0.71, "charge": -0.9, "hydrogen_bonds_accepted": 0, "angle_from_the_leaving_atom": 86}, {"atoms": "Ge2–F7", "group": "F", "length_ang": 1.896, "bond_order": 0.46, "charge": -0.67, "hydrogen_bonds_accepted": 0, "angle_from_the_leaving_atom": 170}], "other_changing_bonds": [{"atoms": "O3–H12", "length_ang": 1.192, "bond_order": 0.45}, {"atoms": "O10–H12", "length_ang": 1.235, "bond_order": 0.41}]}, {"point": "intermediate 3", "what": "an adduct", "molecules": "Ge₂H₇NO₃F⁻ + 3 H₂O", "free_energy_at_25_C_kJ_per_mol": {"ωB97M-V": 31.4, "PBE0-D3(BJ)": 34.0, "r²SCAN-D4": 18.7, "LC-ωPBE-D3(BJ)": 39.2, "ωB97M-V in C-PCM": 36.5}, "energy_without_thermal_terms_by_ωB97M-V_kJ_per_mol": -50.5, "centre": "Ge2", "centre's_charge": 1.68, "centre's_neighbours": [{"atoms": "Ge2–N5", "group": "NH₂(Ge), which leaves", "length_ang": 2.086, "bond_order": 0.42, "charge": -0.86, "hydrogen_bonds_accepted": 0}, {"atoms": "Ge2–O1", "group": "OH", "length_ang": 1.831, "bond_order": 0.66, "charge": -0.86, "hydrogen_bonds_accepted": 1, "angle_from_the_leaving_atom": 85}, {"atoms": "Ge2–O3", "group": "O", "length_ang": 1.736, "bond_order": 0.95, "charge": -1.04, "hydrogen_bonds_accepted": 2, "angle_from_the_leaving_atom": 94}, {"atoms": "Ge2–O4", "group": "OH", "length_ang": 1.82, "bond_order": 0.69, "charge": -0.9, "hydrogen_bonds_accepted": 0, "angle_from_the_leaving_atom": 86}, {"atoms": "Ge2–F7", "group": "F", "length_ang": 1.896, "bond_order": 0.46, "charge": -0.67, "hydrogen_bonds_accepted": 0, "angle_from_the_leaving_atom": 169}], "imaginary_modes_counted_as_real_per_cm": ["41i"]}, {"point": "saddle 4", "what": "Between the two ends of its descents, Ge2–N5 breaks.", "unstable_mode_per_cm": "85i", "that_mode_mostly_changes": ["Ge2–N5"], "free_energy_at_25_C_kJ_per_mol": {"ωB97M-V": 44.4, "PBE0-D3(BJ)": 44.2, "r²SCAN-D4": 32.3, "LC-ωPBE-D3(BJ)": 53.8, "ωB97M-V in C-PCM": 44.3}, "energy_without_thermal_terms_by_ωB97M-V_kJ_per_mol": -32.5, "centre": "Ge2", "centre's_charge": 1.73, "centre's_neighbours": [{"atoms": "Ge2–N5", "group": "NH₂(Ge), which leaves", "length_ang": 2.904, "bond_order": 0.09, "charge": -0.94, "hydrogen_bonds_accepted": 0}, {"atoms": "Ge2–O1", "group": "OH", "length_ang": 1.795, "bond_order": 0.73, "charge": -0.89, "hydrogen_bonds_accepted": 0, "angle_from_the_leaving_atom": 74}, {"atoms": "Ge2–O3", "group": "O", "length_ang": 1.713, "bond_order": 1.01, "charge": -1.02, "hydrogen_bonds_accepted": 2, "angle_from_the_leaving_atom": 85}, {"atoms": "Ge2–O4", "group": "OH", "length_ang": 1.782, "bond_order": 0.76, "charge": -0.91, "hydrogen_bonds_accepted": 0, "angle_from_the_leaving_atom": 81}, {"atoms": "Ge2–F7", "group": "F", "length_ang": 1.807, "bond_order": 0.55, "charge": -0.62, "hydrogen_bonds_accepted": 0, "angle_from_the_leaving_atom": 167}]}, {"point": "the products' complex", "molecules": "GeH₄O₄F⁻ + GeH₅N + 2 H₂O", "free_energy_at_25_C_kJ_per_mol": {"ωB97M-V": 6.4, "PBE0-D3(BJ)": 11.5, "r²SCAN-D4": -4.7, "LC-ωPBE-D3(BJ)": 17.5, "ωB97M-V in C-PCM": 6.8}, "energy_without_thermal_terms_by_ωB97M-V_kJ_per_mol": -76.9, "centre": "Ge2", "centre's_charge": 1.73, "centre's_neighbours": [{"atoms": "Ge2–N5", "group": "NH₂(Ge), which leaves", "length_ang": 3.89, "bond_order": 0, "charge": -0.93, "hydrogen_bonds_accepted": 1}, {"atoms": "Ge2–O1", "group": "OH", "length_ang": 1.811, "bond_order": 0.71, "charge": -0.9, "hydrogen_bonds_accepted": 0}, {"atoms": "Ge2–O3", "group": "OH", "length_ang": 1.815, "bond_order": 0.7, "charge": -0.9, "hydrogen_bonds_accepted": 0}, {"atoms": "Ge2–O4", "group": "OH", "length_ang": 1.802, "bond_order": 0.71, "charge": -0.88, "hydrogen_bonds_accepted": 1}, {"atoms": "Ge2–F7", "group": "F", "length_ang": 1.945, "bond_order": 0.4, "charge": -0.64, "hydrogen_bonds_accepted": 1}, {"atoms": "Ge2–O9", "group": "OH", "length_ang": 1.854, "bond_order": 0.63, "charge": -0.93, "hydrogen_bonds_accepted": 0}]}], "barrier": {"at_25_C_kJ_per_mol": {"ωB97M-V": 48.6, "PBE0-D3(BJ)": 44.8, "r²SCAN-D4": 32.3, "LC-ωPBE-D3(BJ)": 54.8, "ωB97M-V in C-PCM": 44.3}, "range_over_the_methods_kJ_per_mol": 22.5, "that_range_as_percent_of_ωB97M-V's_barrier": 46, "by_ωB97M-V_it_runs": "from the separate reactants to saddle 2", "its_parts_by_ωB97M-V_kJ_per_mol": {"energy_in_a_vacuum": -88.7, "the_continuum": 58.8, "zero_point_energy": 10.0, "thermal_enthalpy": -9.2, "minus_T_times_entropy": 77.7}, "the_same_rise_by_the_structures'_B3LYP-D4_kJ_per_mol": 51.0}, "rates": [{"celsius": 25, "barrier_by_ωB97M-V_kJ_per_mol": 48.6, "log10_of_the_rate_per_second_with_1_mol_per_L_of_etchant": {"ωB97M-V": 4.3, "PBE0-D3(BJ)": 4.9, "r²SCAN-D4": 7.1, "LC-ωPBE-D3(BJ)": 3.2, "ωB97M-V in C-PCM": 5.0}, "log10_of_the_dilute_rate_constant_from_the_separate_reactants_by_ωB97M-V_L_per_mol_s": 4.3}, {"celsius": 80, "barrier_by_ωB97M-V_kJ_per_mol": 62.1, "log10_of_the_rate_per_second_with_1_mol_per_L_of_etchant": {"ωB97M-V": 3.7, "PBE0-D3(BJ)": 4.2, "r²SCAN-D4": 6.3, "LC-ωPBE-D3(BJ)": 2.8, "ωB97M-V in C-PCM": 4.5}}], "net_reaction": {"about": "That bond's reaction with the neutral reagent, between separate molecules in the continuum with no explicit water, each at 1 mol/L but for water, which is pure. Against eight measured equilibria, ωB97M-V's net reactions are 28 kJ/mol (109%) too favourable for the four in which HF replaces a borate's OH, and 6 (47%) off on average for the rest. Against the NBS tables (Wagman et al., J. Phys. Chem. Ref. Data 11, Suppl. 2, 1982), ωB97M-V in SMD hydrates a lone HF 14 kJ/mol (43%) too weakly, and a water 4 kJ/mol (16%) too strongly, which by itself makes the side with HF too high.", "smiles": "F + [OH][Ge]([OH])([OH])[NH][GeH3] >> [NH2][GeH3] + [OH][Ge]([OH])([OH])[F]", "free_energy_at_25_C_kJ_per_mol": {"ωB97M-V": -36.4, "PBE0-D3(BJ)": -34.4, "r²SCAN-D4": -42.7, "LC-ωPBE-D3(BJ)": -32.5, "CCSD(T)": -31.4, "ωB97M-V in C-PCM": -36.1}, "energy_without_thermal_terms_by_ωB97M-V_kJ_per_mol": -31.1}, "other_saddles_or_held_points": {"about": "These are the structures' own B3LYP-D4 energies, with no thermal terms, above the reactants' complex. None is on the paths above.", "list": [{"between": ["the reactants' complex", "intermediate 3"], "is_a_saddle": true, "energy_kJ_per_mol": 48.0, "changing_bonds_ang": ["Ge–F 2.51"]}, {"between": ["intermediate 3", "intermediate 1"], "is_a_saddle": true, "energy_kJ_per_mol": 54.0, "changing_bonds_ang": ["N–H 1.23", "O–H 1.29"]}]}, "starts_in_the_search": 8767, "series": ["Ge(OH)₃ bound to a bridge or a halogen, in which what changes is the group that leaves", "Ge(OH)₃–NHGeH₃ with each etchant"], "structures_ang": {"the separate cluster": ["O -1.308 0.657 2.060", "Ge -0.188 0.834 0.674", "O -1.070 1.335 -0.799", "O 0.800 2.167 1.340", "N 0.746 -0.618 0.169", "Ge 0.477 -1.714 -1.323", "H -1.903 -0.102 1.950", "H -1.661 2.088 -0.641", "H 1.546 2.388 0.760", "H 1.290 -1.045 0.919", "H 1.570 -2.789 -1.235", "H 0.629 -0.851 -2.586", "H -0.927 -2.350 -1.288"], "the reactants' complex": ["O -2.223 0.222 -2.473", "Ge -0.931 0.024 -1.245", "O 0.562 -0.256 -2.161", "O -1.006 1.611 -0.452", "N -1.192 -1.308 -0.014", "Ge -2.573 -1.304 1.265", "F 2.676 -0.482 -0.724", "O 0.852 1.723 1.531", "O 3.039 2.014 -0.167", "O 1.284 -1.034 1.443", "H -2.365 -0.587 -2.989", "H 1.382 -0.361 -1.584", "H -0.353 1.681 0.296", "H -1.080 -2.230 -0.444", "H -2.441 0.013 2.042", "H -2.316 -2.526 2.161", "H -3.958 -1.405 0.594", "H 1.633 1.969 0.980", "H 0.971 0.751 1.653", "H 2.937 1.053 -0.431", "H 2.816 2.520 -0.963", "H 0.409 -1.211 1.021", "H 1.877 -0.880 0.661"], "saddle 1": ["O 3.335 -0.797 -0.214", "Ge 1.600 -0.396 -0.506", "O 1.061 -2.049 -0.926", "O 1.700 0.686 -1.926", "N 0.975 0.322 1.060", "Ge -0.338 1.664 1.182", "F -0.946 -0.329 -0.963", "O -0.867 1.404 -2.827", "O -2.466 -1.796 0.531", "O -0.352 -1.861 2.406", "H 3.843 -0.020 0.065", "H 0.106 -1.964 -1.106", "H 0.828 0.999 -2.262", "H 1.775 0.552 1.657", "H -1.699 1.029 1.501", "H -0.406 2.505 -0.102", "H 0.120 2.540 2.366", "H -1.104 2.264 -2.449", "H -1.052 0.743 -2.099", "H -1.930 -1.193 -0.057", "H -3.199 -1.250 0.852", "H 0.164 -1.133 1.983", "H -1.149 -1.920 1.834"], "intermediate 1": ["O 1.639 2.169 0.051", "Ge 1.295 0.386 -0.340", "O 2.824 0.169 -1.296", "O 1.408 -0.099 1.420", "N -0.334 0.756 -1.127", "Ge -0.988 -0.221 -2.586", "F 0.935 -1.514 -0.701", "O -1.171 -2.394 0.817", "O -2.198 0.245 0.966", "O -0.455 1.091 3.021", "H 2.435 2.261 0.594", "H 2.879 -0.751 -1.599", "H 1.280 -1.057 1.503", "H -0.424 1.761 -1.285", "H -1.759 -1.446 -2.073", "H 0.147 -0.663 -3.530", "H -1.943 0.739 -3.323", "H -0.409 -2.169 0.242", "H -1.617 -1.527 0.937", "H -1.586 0.462 0.214", "H -1.711 0.568 1.755", "H 0.271 0.662 2.501", "H -0.519 0.573 3.838"], "saddle 2": ["O 1.747 -0.963 1.152", "Ge 0.086 -0.399 1.555", "O -0.073 0.943 2.773", "O -1.365 -1.337 0.962", "N -0.139 0.851 0.066", "Ge -1.874 1.570 -0.236", "F 0.129 -1.615 3.020", "O -0.976 -2.234 -1.678", "O 0.645 -0.098 -2.131", "O 3.063 0.021 -1.114", "H 2.154 -0.529 0.367", "H -0.015 0.568 3.666", "H -1.553 -2.059 1.581", "H 0.493 1.640 0.240", "H -1.664 2.955 -0.873", "H -2.637 1.687 1.091", "H -2.585 0.619 -1.207", "H -1.181 -2.001 -0.746", "H -0.385 -1.489 -1.958", "H 2.196 0.026 -1.624", "H 0.379 0.520 -2.827", "H 3.308 0.954 -1.024", "H 0.246 0.372 -1.057"], "intermediate 2": ["O -0.220 2.847 0.296", "Ge 0.751 1.368 0.682", "O 0.626 0.626 2.335", "O 1.873 0.691 -0.532", "N -0.843 0.263 0.131", "Ge -1.759 0.736 -1.499", "F 2.144 2.460 1.304", "O 1.114 -1.419 -2.069", "O -0.196 -2.437 -0.139", "O 0.531 -2.203 2.390", "H 0.303 3.641 0.490", "H 1.315 0.998 2.909", "H 1.516 -0.043 -1.098", "H -1.522 0.329 0.898", "H -2.363 -0.573 -2.024", "H -0.707 1.310 -2.448", "H -2.832 1.755 -1.107", "H 0.542 -1.894 -1.350", "H 0.499 -1.184 -2.779", "H -0.588 -0.764 0.070", "H -1.002 -2.927 -0.354", "H 0.588 -1.227 2.453", "H 0.232 -2.353 1.441"], "saddle 3": ["O -1.489 -1.270 0.315", "Ge 0.148 -1.593 -0.425", "O 1.615 -1.345 0.498", "O 0.255 -2.121 -2.159", "N 0.059 0.327 -1.173", "Ge -1.622 1.012 -1.817", "F -0.049 -3.413 0.070", "O -1.130 0.573 2.425", "O 1.218 2.582 0.550", "O 1.561 0.486 2.090", "H -1.826 -2.091 0.705", "H 1.601 -0.451 1.286", "H 0.238 -3.090 -2.193", "H 0.734 0.355 -1.945", "H -2.316 -0.140 -2.545", "H -1.271 2.165 -2.770", "H -2.382 1.498 -0.583", "H 0.424 1.002 -0.482", "H -1.361 -0.045 1.700", "H 2.043 2.785 0.087", "H 1.449 1.839 1.185", "H 2.240 0.368 2.769", "H -0.138 0.568 2.411"], "intermediate 3": ["O -0.309 2.045 0.090", "Ge 0.366 0.674 1.098", "O 1.825 -0.146 0.636", "O -0.618 0.099 2.517", "N -0.867 -0.550 -0.057", "Ge -2.706 -0.064 -0.354", "F 1.175 1.967 2.224", "O 1.731 -2.759 0.983", "O 0.301 1.544 -2.607", "O 2.105 -0.481 -1.934", "H 0.043 2.886 0.420", "H 1.994 -0.368 -0.928", "H -0.326 0.575 3.310", "H -0.824 -1.483 0.366", "H -3.465 -1.374 -0.607", "H -3.183 0.640 0.917", "H -2.705 0.850 -1.581", "H 1.370 -2.906 1.869", "H 1.747 -1.755 0.878", "H 0.041 1.810 -1.698", "H -0.404 -0.645 -0.967", "H 0.939 0.809 -2.449", "H 1.770 -1.369 -2.126"], "saddle 4": ["O 1.961 -0.301 1.936", "Ge 1.693 0.807 0.550", "O 1.395 0.165 -1.009", "O 0.879 2.310 1.054", "N -0.919 -0.279 1.205", "Ge -1.352 -1.978 0.540", "F 3.391 1.426 0.535", "O 1.994 -2.402 -1.325", "O -1.454 2.708 -0.342", "O -0.818 0.848 -2.200", "H 1.106 -0.728 2.114", "H -1.487 3.581 -0.760", "H 0.031 2.463 0.564", "H -1.192 -0.178 2.186", "H -0.258 -2.945 1.029", "H -1.346 -1.879 -0.992", "H -2.732 -2.461 1.039", "H 1.435 -2.883 -0.698", "H 1.760 -1.437 -1.180", "H -1.294 2.066 -1.085", "H -1.417 0.451 0.692", "H -1.413 0.088 -2.115", "H 0.038 0.559 -1.738"], "the products' complex": ["O -2.660 0.511 2.161", "Ge -0.998 0.411 1.450", "O 0.460 1.139 2.248", "O -0.678 -0.701 0.067", "N -0.949 0.358 -2.440", "Ge 0.638 1.274 -2.864", "F -0.739 -1.128 2.611", "O 1.732 -2.258 2.587", "O -1.362 1.954 0.489", "O 1.924 -1.486 -0.114", "H -2.776 -0.222 2.785", "H 0.873 0.488 2.836", "H -0.598 2.211 -0.047", "H -0.824 -0.266 -0.833", "H 0.524 2.042 -4.197", "H 0.896 2.257 -1.709", "H 1.742 0.209 -2.947", "H 1.939 -2.062 1.647", "H 0.823 -1.899 2.682", "H 0.970 -1.213 -0.085", "H -1.135 -0.387 -3.116", "H 1.955 -2.218 -0.748", "H -1.757 0.985 -2.463"]}, "run_times": ["search by a learned potential (OrbMol-v2) plus a model of solvation, 3 runs (10 to 23 atoms): 124 to 1,061 s each on 16 vCPUs (AMD EPYC, Intel Xeon).", "convergence of saddles, with the descents to their ends, by B3LYP-D4 in C-PCM water, in PySCF, 6 runs (23 atoms): 301 to 710 s each on 8 vCPUs (AMD EPYC, Intel Xeon).", "relaxation of the lowest candidates by B3LYP-D4 in C-PCM water, in PySCF, 5 runs (23 atoms): 353 to 523 s each on 8 vCPUs (AMD EPYC, Intel Xeon).", "vibrations by B3LYP-D4 in C-PCM water, in PySCF, 10 runs (13 to 23 atoms): 156 to 976 s each on 16 vCPUs (AMD EPYC, Intel Xeon).", "def2-TZVPD single points in PySCF, in four functionals in SMD water, and in ωB97M-V also in C-PCM and a vacuum, 16 runs (2 to 23 atoms): 11 to 1,357 s each on 4 vCPUs (AMD EPYC, Intel Xeon).", "relaxation of the lowest candidates by B3LYP-D4 in C-PCM water, in PySCF, 5 runs (2 to 13 atoms): 12 to 240 s each on 4 vCPUs (AMD EPYC, Intel Xeon).", "vibrations by B3LYP-D4 in C-PCM water, in PySCF, 4 runs (2 to 10 atoms): 7 to 103 s each on 4 vCPUs (AMD EPYC, Intel Xeon).", "search by a learned potential (OrbMol-v2) plus a model of solvation, 3 runs (2 to 8 atoms): 11 to 182 s each on 4 vCPUs (AMD EPYC, Intel Xeon)."]}